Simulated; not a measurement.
{"formula": "Hf2MoRu5B2", "space_group": "P4/mbm", "property": "Bader charges", "method": {"name": "r²SCAN, with Bader's analysis of the density", "program": "our DFT code", "known_error": "In our tests on over 100 crystals, our DFT code's and VASP's mean charges of an element differed by 0.01 e in the median, and by about 0.3 e at most, in perchlorates, where our DFT code's match a calculation with all the electrons."}, "notes": ["Sites are numbered by element in the order of the structure's list, and are given only where an element's atoms differ by 0.05 e or more.", "A Bader charge is not an oxidation state: in a salt it's usually smaller, and in an alloy it also counts how the atoms share the space.", "Our own script averages the atoms' charges, and gives any maximum of the density on a bond between two like atoms of a non-metal or metalloid to those atoms.", "Electrons between the atoms, as in an electride, count as an atom's unless the density has a maximum there.", "The values leave out spin–orbit coupling."], "values": {"mean_charges_e": {"Hf": 1.76, "Mo": 0.7, "Ru": -0.69, "B": -0.37}, "charges_of_unlike_sites_e": {"Ru1": -0.57, "Ru2": -0.72}, "mean_basin_volumes_Å3": {"Hf": 12.2, "Mo": 13.6, "Ru": 16.2, "B": 7.8}}, "structure": {"cell": {"a": 9.38, "c": 3.061}, "sites": [["Hf", "4g", 0.176, 0.676, 0], ["Mo", "2a", 0, 0, 0], ["Ru", "2c", 0, 0.5, 0.5], ["Ru", "8j", 0.0708, 0.2162, 0.5], ["B", "4g", 0.3787, 0.8787, 0]], "relaxed_in": "r²SCAN", "starting_structure": "a calculated one from the Alexandria database"}, "ground_state": {"method": "r²SCAN", "program": "our DFT code", "energy_above_hull_meV_per_atom": 0, "magnetic_order": "none"}, "run_times": {"this_property": ["Our DFT code, r²SCAN single point with Bader charges (20 atoms, 324 k-points): 56 s on 16 vCPUs (Intel Xeon)."]}}